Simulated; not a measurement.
{"property": "capture of carriers at a defect's level", "host": "monoclinic HfO₂", "formula": "HfO2", "space_group": "P2_1/c", "defect": "N on a site of O", "symbol": "N_O", "level": "(+5/+4)", "lies_on": "site 2 of O's 2 kinds (3 Hf at a mean 2.08 Å in the crystal)", "series": ["Capture at the levels of N_O in monoclinic HfO₂", "Capture at the (+5/+4) level of N_O in monoclinic HfO₂, alone and with a neighbouring defect", "Capture at the (+5/+4) level of defects on a site of O in monoclinic HfO₂", "Capture at the (+5/+4) level of N on an anion's site, in several hosts"], "method": "Every value is calculated by DFT, and not measured, in our plane-wave PAW DFT code. Each is under its method's name: the screened hybrid HSE06; DD-r²SCAN, which is r²SCAN with a share of 1/ε∞ = 0.22 of unscreened exact exchange; the middle-range hybrid HISS; or plain r²SCAN, whose gap is too narrow. The cell has 144 sites, on r²SCAN's lattice, with one mean-value k-point and smooth cutoffs centred on 510 eV (HSE06 and HISS) and 540 eV (DD-r²SCAN and r²SCAN). Each charge's start came from a search of many sites, shapes and spins in r²SCAN and HSE06, on an earlier build. HSE06 relaxed those starts. To find two states that a downhill path joins, one charge's structure is then given the other charge and relaxed. Each method relaxed both states at those spins, and followed each along the line through the minima, with closed shells kept unpolarised. Lower electronic states were searched for at both minima's structures, and not at the other points. The points take a looser SCF tolerance than the default, which moved a test's energy by under 0.2 meV. Where the carrier leaves its orbital on the defect, the difference of the two curves is extended as a straight line. Levels have Kumagai and Oba's correction (Phys. Rev. B 89, 195205), and count from that method's own band edges. The ions beyond the cell are added, as a second vibration that a point charge displaces, to the relaxation energies, Huang–Rhys factors, light, barriers and cross-sections. Cross-sections follow Alkauskas, Yan and Van de Walle (Phys. Rev. B 90, 075202), on each method's anharmonic curves. All take HSE06's electron–phonon coupling with the bands within 26 meV of the edge, uncorrected for the cell's charge, and a point charge's Sommerfeld factor at HSE06's harmonic mean mass. That analysis is by our own code. There is no spin–orbit coupling, dispersion term, vibrational entropy or narrowing of the gap by vibrations.", "lab_check": {"result": "This kind missed most of the marks that were set before it was compared with measurements. Only its levels passed. The figures are HSE06's, mostly for Si, Ge and GaN, and no gate oxide or silicon nitride was checked.", "levels": "Passed in HSE06 and DD-r²SCAN, and missed in the other two. 55 of 57 were found, and missed by 0.13 eV on average (10% of the gap), and by up to 0.67. DD-r²SCAN's missed by 0.13, HISS's by 0.18 and r²SCAN's by 0.28. Differences within a host missed by 0.14 eV, which is 90% of their mean size, though those over 0.2 eV had the right sign in 93% of pairs. The only three in oxides (Ga₂O₃ and ZnO) were all about 0.4 eV too shallow (34 to 71% of their depth). HSE06's gaps of GaN and AlN are 8% too narrow, and the other hybrids' 5 to 16% too wide. Oxides' gaps may be further off.", "relaxation_energies": "Missed. 20 were too large by 0.17 eV on average (53% of the measured mean), as an offset and not a factor, and the other hybrids' were larger still. In GaN about 0.07 eV of that comes from how the measured ones are defined. Changes within a host were good to 28%, and those over 0.1 eV had the right sign in 96% of pairs. Ten phonon energies were 37% too low, largely as they leave out the ions beyond the cell.", "light": "Missed. All 16 energies were too low, by 0.45 eV on average (17%; DD-r²SCAN's missed by 12% and HISS's by 11%) and by up to 1.3 in ZnO, though changes over 0.2 eV within a host all had the right sign. Ten widths in GaN were within 11% on average, but their order was unreliable.", "cross_sections": "Missed badly. 30 of 44 got a value. The 16 that release under three times their relaxation energy were off by a median factor of 10, and by up to 10⁵. The other 14 were off by a median factor of about 6,000, and by up to 10¹⁰ or more, nearly all too low, as were all 7 at attractive centres.", "barriers": "Missed. The cross-sections' own had a value for only 11, which missed by 0.02 eV on average, or as much as their size. Of the 16 classical barriers on the curves, 8 were under 0.1 eV, and the rest were 0.12 to 2.3 eV. So a high barrier or a small cross-section here doesn't show that the real capture is slow."}, "known_error": "A random sample, of 69 levels of 25 defects, was repeated in HSE06 in a cell about twice as large, at one k-point. In gaps over 2 eV the levels moved by 0.3% of the gap on average, the relaxation energies by 1.5% of their mean and the barriers by 5% of theirs. In narrower gaps those were 1.3%, 7% and 27%, the last mostly in a few cases. Cross-sections typically moved under twofold, but at worst by over 10⁵ (in Ge). By the later, fuller set of those repeats, about one in nine distances between the minima, and one in seven Huang–Rhys factors, moved by 10% or more. Searching 26 crossings in all coordinates changed their barriers by about 20% of their mean, and lowered 5 by over 0.1 eV. In a small cell, VASP's HSE06 repeated 172 sums of the two relaxation energies to 0.3% of their mean in the wider gaps, and to 0.5% in the narrower. In one more it ended in another electronic state, and was 55% higher. A barrier that rests on an extended curve is rough. Searching 61 defects again, with three times the random moves, found a lower state at 7 of their 183 stable charges (4%).", "definitions": "Q is the mass-weighted distance along the straight line from the higher charge's minimum (x = 0) to the lower's (x = 1). A charge's relaxation energy is its energy at the other's structure above its own minimum. Its phonon energy is from the cell's curvature along Q about that minimum, and its Huang–Rhys factor counts the phonons in its relaxation. A barrier on the curves is the least classical energy at which the two states meet, with the carrier at its band's edge. Tunnelling or a crossing off the line can make a real activation energy far lower, and a repulsive centre's field adds to it. Marcus's is (released − λ)²/4λ, for the mean relaxation energy λ, where the two are within twofold. A capture is inverted if it releases more than the final charge's relaxation energy. Light's energies are vertical ones, between the level and that band's edge. They're given where they lie in the gap and both charges keep the carrier on the defect, and don't show that it glows. A width is at half height, for a Gaussian. It takes one vibration along the line for all those in the cell, and so is narrower than they would give wherever soft and stiff ones both take part. A cross-section is for direct capture by many phonons alone, into one final structure, and is the coefficient over √(3kT/m), with the density-of-states mass. It leaves out capture through excited or hydrogen-like states, other vibrations, Auger capture and light, so a real one can be far larger. The carrier is taken to be in its band, though many oxides trap holes by themselves. A host's atom between the sites, with an empty site beside it, has sometimes just swung aside by about 1 Å, with its bonds whole. A small v is a vacancy.", "notes_with_values_in_HSE06_unless_they_name_another_method": ["In this host HSE06 traps a hole with no defect, about 0.11 eV from its band's edge. So a defect binds one only by as much as its level is deeper than that.", "Some of these results are doubtful; see the notes after them."], "band_gap_eV": {"HSE06": 5.72, "DD-r²SCAN": 6.58, "HISS": 6.58, "r²SCAN": 4.59}, "level_above_valence_band_eV": {"HSE06": 0.54, "DD-r²SCAN": 0.78, "HISS": 0.86, "r²SCAN": -0.17}, "distance_between_the_minima_u½Å": {"HSE06": 2.82, "DD-r²SCAN": 2.8, "HISS": 2.83, "r²SCAN": 2.64}, "longest_move_of_an_atom_Å": {"HSE06": 0.25, "DD-r²SCAN": 0.24, "HISS": 0.24, "r²SCAN": 0.25}, "part_of_each_relaxation_energy_from_ions_beyond_the_cell_eV": 0.28, "states": [{"charge": 5, "net_spin_μB": 0, "structure_in_HSE06": "One N lies between the sites, with 2 O at 1.24 to 1.25 Å and 2 Hf at 2.46 to 2.72 Å. A 3-fold site of O is empty, 2.21 Å from the N. Of the host's other atoms, these have drawn apart: Hf–O from 2.14 to 2.85 Å.", "relaxation_energy_eV": {"HSE06": 1.35, "DD-r²SCAN": 1.41, "HISS": 1.53, "r²SCAN": 1.0}, "phonon_energy_meV": {"HSE06": 33, "DD-r²SCAN": 35, "HISS": 36, "r²SCAN": 32}, "Huang_Rhys_factor": {"HSE06": 35.0, "DD-r²SCAN": 36.0, "HISS": 38.0, "r²SCAN": 26.0}}, {"charge": 4, "net_spin_μB": 1, "structure_in_HSE06": "One N lies between the sites, with 2 O at 1.33 to 1.35 Å and 2 Hf at 2.41 to 2.59 Å. A 3-fold site of O is empty, 2.14 Å from the N.", "relaxation_energy_eV": {"HSE06": 1.46, "DD-r²SCAN": 1.52, "HISS": 1.59, "r²SCAN": 1.29}, "phonon_energy_meV": {"HSE06": 37, "DD-r²SCAN": 38, "HISS": 38, "r²SCAN": 36}, "Huang_Rhys_factor": {"HSE06": 35.0, "DD-r²SCAN": 36.0, "HISS": 38.0, "r²SCAN": 31.0}}], "electron_capture": {"reaction": "N_O(+5) + e⁻ → N_O(+4)", "centre": "attractive", "energy_released_eV": {"HSE06": 5.18, "DD-r²SCAN": 5.8, "HISS": 5.71, "r²SCAN": 4.76}, "barrier_rests_on_an_extended_curve_in": "HSE06, DD-r²SCAN, HISS and r²SCAN", "barrier_on_the_curves_eV": {"HSE06": "over 2.5", "DD-r²SCAN": "over 2.5", "HISS": "over 2.5", "r²SCAN": "over 2.5"}, "Marcus's_barrier_eV": {"HSE06": "over 2.5", "DD-r²SCAN": "over 2.5", "HISS": "over 2.5", "r²SCAN": "over 2.5"}, "emitted_light_eV": {"HSE06": 3.72, "DD-r²SCAN": 4.27, "HISS": 4.13, "r²SCAN": 3.46}, "its_width_at_0_K_eV": {"HSE06": 0.59, "DD-r²SCAN": 0.6, "HISS": 0.62, "r²SCAN": 0.56}, "doubts_on_the_cross_section": "In HSE06 the capture releases over three times its relaxation energy, where one vibration gives far too little, and other routes usually take over. An attractive centre often captures much faster through its hydrogen-like states.", "direct_multiphonon_cross_section_at_300_K_cm²": {"HSE06": "under 1e-24", "DD-r²SCAN": "under 1e-24", "HISS": "under 1e-24", "r²SCAN": "under 1e-24"}, "in_HSE06": {"coupling_eV_per_u½Å": 0.014, "coupling_taken_at": "N_O(+4)", "Sommerfeld_factor_at_300_K": 52.0}}, "hole_capture": {"reaction": "N_O(+4) + h⁺ → N_O(+5)", "centre": "repulsive", "energy_released_eV": {"HSE06": 0.54, "DD-r²SCAN": 0.78, "HISS": 0.86, "r²SCAN": -0.17}, "barrier_on_the_curves_eV": {"DD-r²SCAN": 0.08, "HISS": 0.08}, "Marcus's_barrier_eV": {"HSE06": 0.13, "DD-r²SCAN": 0.08, "HISS": 0.08, "r²SCAN": 0.38}, "absorbed_light_that_frees_the_carrier_eV": {"HSE06": 1.99, "DD-r²SCAN": 2.31, "HISS": 2.45, "r²SCAN": 1.12}, "doubts_on_the_cross_section": "A point charge overstates the repulsion of so heavy or weakly screened a carrier.", "direct_multiphonon_cross_section_at_300_K_cm²": {"HSE06": "under 1e-24", "DD-r²SCAN": "under 1e-24", "HISS": "under 1e-24", "r²SCAN": "under 1e-24"}, "in_HSE06": {"coupling_eV_per_u½Å": 0.018, "coupling_taken_at": "N_O(+4)", "Sommerfeld_factor_at_300_K": 8.4e-10}}, "agreement_between_methods": {"the_level_lies": {"in the gap's lower half": "HSE06, DD-r²SCAN and HISS", "outside the gap": "r²SCAN"}, "the_lower_barrier_on_the_curves_is": {"the hole's": "HSE06, DD-r²SCAN, HISS and r²SCAN"}, "the_electron's_capture_is": {"inverted": "HSE06, DD-r²SCAN, HISS and r²SCAN"}, "the_hole's_capture_is": {"not inverted": "HSE06, DD-r²SCAN, HISS and r²SCAN"}, "range_of_λ_among_the_hybrids_as_percent_of_its_mean": 10}, "atoms_in_HSE06": {"orbital_that_takes_the_carrier": "By Löwdin's projections at x = 0.5 and one k-point, which can make like atoms differ, it has 50% on N1 (mostly p), 20% on O1 (mostly p) and 14% on O2 (mostly p), and 1% on the half of the atoms that is furthest from the defect.", "bonds_and_near_distances_that_change_most_Å_from_+5_to_+4": ["Hf6–O1 2.845 → 2.543", "Hf4–N1 2.724 → 2.592", "O2–Hf5 2.441 → 2.324", "Hf4–O1 2.376 → 2.273", "N1–O1 1.236 → 1.334", "O2–N1 1.253 → 1.351"], "columns": "atom | place at x = 0, in Å from the defect's middle | move to x = 1, in Å | moments at x = 0 and 1, in μB | Bader charges likewise", "nearest_atoms": ["N1 | -0.07 0.93 0.59 | -0.04 -0.08 -0.02 | 0.00 0.57 | 0.56 0.19", "O1 | -0.35 0.02 1.38 | 0.04 0.03 0.24 | 0.00 0.18 | -0.70 -0.86", "O2 | -0.68 1.99 0.88 | 0.02 0.07 -0.01 | 0.00 0.13 | -0.74 -0.88", "O3 | 2.08 -0.51 0.21 | 0.03 0.00 0.03 | 0.00 0.00 | -1.42 -1.41", "Hf1 | 1.36 0.77 -1.40 | -0.03 0.00 0.04 | 0.00 0.01 | 2.75 2.75", "Hf2 | -1.88 -2.10 -0.91 | 0.01 0.01 0.00 | 0.00 0.00 | 2.73 2.73", "Hf3 | 0.95 -1.85 1.36 | -0.02 0.05 0.03 | 0.00 0.01 | 2.73 2.74", "O4 | -0.88 -2.49 0.93 | 0.00 -0.01 -0.01 | 0.00 0.00 | -1.36 -1.37", "O5 | -0.43 1.76 -1.65 | 0.03 0.06 -0.05 | 0.00 0.01 | -1.34 -1.34", "O6 | 0.38 -0.26 -2.90 | -0.02 -0.01 0.02 | 0.00 0.00 | -1.37 -1.38", "O7 | 1.99 2.14 0.11 | 0.01 0.00 -0.01 | 0.00 0.02 | -1.39 -1.39", "O8 | -0.44 -3.35 -1.59 | -0.01 -0.01 0.00 | 0.00 0.00 | -1.36 -1.36", "Hf4 | -2.47 0.98 1.88 | 0.09 0.00 -0.05 | 0.00 0.01 | 2.72 2.75", "Hf5 | 0.99 3.71 1.32 | -0.04 -0.04 -0.01 | 0.00 0.02 | 2.75 2.76", "O9 | 1.72 -0.54 2.90 | 0.10 -0.01 0.03 | 0.00 0.01 | -1.41 -1.41", "Hf6 | 0.42 0.67 4.04 | -0.01 -0.01 -0.06 | 0.00 0.01 | 2.77 2.78"]}, "curves_in_HSE06": {"columns": "x | Q in u½Å | the cell's energy in eV above its own minimum, of N_O(+5) | of N_O(+4). Brackets mark a point that the curve leaves out, as one charge's electrons are changing their state there or before it, and a dash one that wasn't obtained.", "points": ["-1.67 | -4.70 | 2.592 | (6.379)", "-1.20 | -3.38 | 1.385 | 4.689", "-0.77 | -2.16 | 0.586 | 3.260", "-0.36 | -1.01 | 0.134 | 2.065", "0.00 | 0.00 | 0.000 | 1.174", "0.25 | 0.70 | 0.067 | 0.679", "0.50 | 1.41 | 0.271 | 0.309", "0.75 | 2.11 | 0.608 | 0.079", "1.00 | 2.82 | 1.066 | 0.000", "1.33 | 3.76 | 1.812 | 0.145", "1.68 | 4.73 | (2.626) | 0.602", "2.04 | 5.73 | (3.455) | 1.398", "2.41 | 6.79 | – | 2.592"]}, "host_crystal": {"primitive_cell_Å": ["5.1136 0.0000 -0.0068", "0.0000 5.1816 0.0000", "-0.8647 0.0000 5.2237"], "supercell_matrix": [[-1, 2, -1], [1, 2, 1], [2, -1, -1]], "nearest_image_Å": 12.4, "means_over_directions_in_r²SCAN": {"optical_permittivity": 4.55, "static_permittivity": 17.6, "mean_longitudinal_optical_phonon_meV": 83}, "masses_of_one_band_and_valley_in_HSE06": {"electron": {"density_of_states": 1.6, "harmonic_mean": 1.3}, "hole": {"density_of_states": 3.1, "harmonic_mean": 2.7}}}, "notes_on_the_results": {"notes_with_values_in_HSE06_unless_they_name_another_method": ["In N_O(+5), N has left its site.", "At the other charge's structure N_O(+5) has a lower electronic state than the one whose values are given: by 0.12 eV in r²SCAN (net spin 0 μB).", "In N_O(+4), N has left its site.", "In HSE06, DD-r²SCAN, HISS and r²SCAN the charge correction of N_O(+5) is large or fits poorly, so the level is less sure.", "In r²SCAN the level lies outside the gap, so one of the two charges would give up its carrier to a band.", "With no defect, this host traps two holes in HSE06 as an O–O bond, and this level is little deeper than that, if at all. "]}, "run_times": ["HSE06 relaxation and search for lower electronic states in our DFT code, 3 runs (144 atoms): 29 to 35 s each on one H100.", "HSE06 in our DFT code: both charges' relaxations, the points of both curves, and the searches for lower electronic states (144 atoms): 230 s on one H100.", "HSE06 relaxation of the perfect supercell, and band edges in the primitive cell, in our DFT code (144 atoms): 19 s on one H200.", "HSE06 electron–phonon couplings with the band edges in our DFT code (144 atoms): 169 s on one H100.", "DD-r²SCAN in our DFT code: both charges' relaxations, the points of both curves, and the searches for lower electronic states (144 atoms): 287 s on one H100.", "DD-r²SCAN relaxation of the perfect supercell, and band edges in the primitive cell, in our DFT code (144 atoms): 17 s on one H200.", "HISS in our DFT code: both charges' relaxations, the points of both curves, and the searches for lower electronic states (144 atoms): 418 s on one H100.", "HISS relaxation of the perfect supercell, and band edges in the primitive cell, in our DFT code (144 atoms): 49 s on one H200.", "r²SCAN in our DFT code: both charges' relaxations, the points of both curves, and the searches for lower electronic states (144 atoms): 2,955 s on 32 vCPUs (Intel Xeon).", "r²SCAN relaxation of the perfect supercell, and band edges in the primitive cell, in our DFT code (144 atoms): 20 s on 32 vCPUs (AMD EPYC)."]}